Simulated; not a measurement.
{"formula": "InAl3As4", "space_group": "P-43m", "property": "a dopant's or impurity's charge states, levels and formation energy", "of": {"defect": "Pb on In's site"}, "series": ["Guests on In's site in InAl3As4 (P-43m)", "Pb on In's site in different crystals"], "results": {"r²SCAN": {"method": {"name": "r²SCAN supercell at one k-point, searched from several starting structures in PBEsol, corrected for its size, and set against HSE06's band edges, with the energies of the states that are stable or nearly so from a larger supercell of 96 atoms", "program": "VASP 6.6.1 for the supercells and the alignment of the band edges, and our DFT code for the host's permittivities, gap in HSE06 and competing phases, with our own scripts for the search, the relaxations and the size correction", "known_error": "As it's run here, 16 levels of single donors were 0.12 eV from measured ones on average, or 39% of their mean depth. It gave no value for 4 more, which may be the harder ones. The tests of the method as it's run here weren't blind: the calculation, and our rules for which values count, were refined after results on those cases had been seen, though nothing was fitted to them. With earlier builds and no larger supercell, a blind test missed our pass mark on 20 donors, whose depths were 0.15 eV from measured ones on average (75% of the mean depth). Formation energies were checked only for 8 interstitial 3d metals in Si, and were 0.43 eV (16%) from measured ones on average, and mostly too low.", "formation_energies": "They are VASP's, all raised by 0.01 eV, which is our DFT code's difference from it on single points at a charge of +1, each with its own elements. That is because VASP's PAW files here are lighter."}, "values": {"host_band_gap_in_HSE06_eV": 2.15, "stable_charges": [1, 0, -1], "transition_levels": [{"charges": "+1/0", "above_valence_band_eV": 1.45, "below_conduction_band_eV": 0.7}, {"charges": "0/-1", "above_valence_band_eV": 1.87, "below_conduction_band_eV": 0.28}], "formation_energy_with_fermi_level_at_valence_band_top_eV": {"+1": -0.28, "0": 1.17, "-1": 3.04}, "formation_energy_with_fermi_level_in_mid_gap_eV": 0.8, "growth_for_these_energies": {"favours_the_defect": "most", "chemical_potentials_from_elements_at_0_K_eV": {"Pb": -0.18, "In": -0.77}, "in_equilibrium_with": ["the phases into which the crystal would decompose, in its place", "solid PbAs₇ (structure by analogy)", "solid Pb₃As₂ from Alexandria", "solid InAs from the Materials Project"]}, "unpaired_electrons": {"+1": 0, "0": 1, "-1": 0}}, "bader_charges": {"method": "Bader's partition of r²SCAN's density in our DFT code, on VASP's structures and spins, in units of e. They are usually much smaller than formal charges.", "by_the_cell's_charge": {"+1": {"guest": 0.6, "atom_that_it_replaces": 0.83, "nearest_neighbours": [{"element": "As", "count": 4, "mean_charge": -1.58, "in_the_perfect_crystal": -1.78}]}, "0": {"guest": 0.59, "atom_that_it_replaces": 0.83, "nearest_neighbours": [{"element": "As", "count": 4, "mean_charge": -1.72, "in_the_perfect_crystal": -1.78}]}, "−1": {"guest": 0.58, "atom_that_it_replaces": 0.83, "nearest_neighbours": [{"element": "As", "count": 4, "mean_charge": -1.87, "in_the_perfect_crystal": -1.78}]}}}, "second_code": {"method": "Our DFT code repeated the stable states in r²SCAN as single points on VASP's structures and spins, with its own PAW files and its own energies of the elements. It then searched each for a lower electronic state, with the spin free and the atoms held. The structures, the band edges, any change in a larger supercell and any hydrogen-like estimate are taken from the first calculation, so those aren't checked.", "levels_above_valence_band": {"(+1/0)": {"VASP_eV": 1.45, "dft_eV": 1.46, "difference_as_percent_of_the_gap": 0.3}, "(0/−1)": {"VASP_eV": 1.87, "dft_eV": 1.87, "difference_as_percent_of_the_gap": 0.1}}, "formation_energy_from_the_elements_in_mid_gap": {"VASP_eV": 1.38, "dft_eV": 1.39, "difference_as_percent": 0.9}, "search_by_charge": {"+1": "It found no state more than 0.05 eV lower.", "0": "It found no state more than 0.05 eV lower.", "−1": "It found no state more than 0.05 eV lower."}}, "g0w0": {"method": "Our DFT code ran G₀W₀ from r²SCAN, without spin–orbit coupling, on the host's own cell, with a k-mesh of 3×3×3, and on the defect's closed shells, with the supercell's 48 sites and one k-point. A closed shell's quasiparticle gives the level with the atoms held, and our own code corrects that for the cell's size, taking its charge as a point. VASP's energy of the relaxation that follows is added where an electron leaves, and subtracted where one arrives. A level that takes several electrons at once is the mean of its steps. These levels weren't converged in the cell's size or checked against measurements, and a d or f level can depend strongly on the functional from which G₀W₀ starts.", "host's_gap_eV": 2.34, "levels": {"(+1/0)": {"r²SCAN's_level_as_percent_of_HSE06's_gap": 67, "G₀W₀'s_level_above_its_valence_band_eV": 1.6, "as_percent_of_its_gap": 68, "steps": [{"from_charge": 1, "to_charge": 0, "G₀W₀'s_level_with_the_atoms_held_eV": 1.8, "r²SCAN's_relaxation_energy_eV": 0.18, "change_in_a_larger_supercell_eV": -0.02}]}, "(0/−1)": {"r²SCAN's_level_as_percent_of_HSE06's_gap": 87, "G₀W₀'s_level_above_its_valence_band_eV": 2.0, "as_percent_of_its_gap": 85, "steps": [{"from_charge": -1, "to_charge": 0, "G₀W₀'s_level_with_the_atoms_held_eV": 1.85, "r²SCAN's_relaxation_energy_eV": 0.16, "change_in_a_larger_supercell_eV": -0.01}]}}}}, "HSE06": {"method": {"name": "HSE06 supercell at one k-point, with the atoms relaxed from where r²SCAN left them after a search in PBEsol, and corrected for its size, with r²SCAN's changes of energy in a larger supercell of 96 atoms", "program": "Our DFT code, after the semilocal runs in VASP 6.6.1, with our own scripts for the search, the relaxations and the size correction", "known_error": "As it's run here, 19 levels of single donors were 0.10 eV from measured ones on average, or 32% of their mean depth. It gave no value for 1 more, which may be the harder ones. The tests of the method as it's run here weren't blind: the calculation, and our rules for which values count, were refined after results on those cases had been seen, though nothing was fitted to them. With an earlier build of VASP, no larger supercell and the atoms held, a blind test missed our pass mark on 20 donors, whose depths were 0.13 eV from measured ones on average (59% of the mean depth)."}, "values": {"host_band_gap_eV": 2.15, "stable_charges": [1, 0, -1], "transition_levels": [{"charges": "+1/0", "above_valence_band_eV": 1.52, "below_conduction_band_eV": 0.63}, {"charges": "0/-1", "above_valence_band_eV": 1.88, "below_conduction_band_eV": 0.27}], "capture_of_a_carrier": {"charge_before": 0, "captures": "hole", "zero_phonon_line_eV": 1.52, "relaxation_energy_eV": 0.21, "mean_phonon_energy_meV": 29, "huang_rhys_factor": 7.2, "classical_barrier_to_nonradiative_capture_eV": 2.06, "emission_peak_if_radiative_eV": 1.31, "emission_width_at_300_K_eV": 0.26}}}, "DD-RSH-CAM": {"method": {"name": "DD-RSH-CAM supercell at one k-point, with the atoms relaxed from where r²SCAN left them after a search in PBEsol, and corrected for its size, with r²SCAN's changes of energy in a larger supercell of 96 atoms", "program": "Our DFT code, after the semilocal runs in VASP 6.6.1, with our own scripts for the search, the relaxations and the size correction", "known_error": "As it's run here, 20 levels of single donors were 0.15 eV from measured ones on average, or 50% of their mean depth, and mostly too deep. The tests of the method as it's run here weren't blind: the calculation, and our rules for which values count, were refined after results on those cases had been seen, though nothing was fitted to them. With an earlier build of VASP, no larger supercell and the atoms held, a blind test missed our pass mark on 17 donors, whose depths were 0.19 eV from measured ones on average (79% of the mean depth)."}, "values": {"host_band_gap_eV": 2.26, "stable_charges": [1, 0, -1], "transition_levels": [{"charges": "+1/0", "above_valence_band_eV": 1.63, "below_conduction_band_eV": 0.62}, {"charges": "0/-1", "above_valence_band_eV": 1.98, "below_conduction_band_eV": 0.27}], "capture_of_a_carrier": {"charge_before": 0, "captures": "hole", "zero_phonon_line_eV": 1.63, "relaxation_energy_eV": 0.18, "mean_phonon_energy_meV": 30, "huang_rhys_factor": 6.1, "classical_barrier_to_nonradiative_capture_eV": 2.88, "emission_peak_if_radiative_eV": 1.45, "emission_width_at_300_K_eV": 0.24}}}}, "formation_energy_from_the_elements_in_mid_gap": {"about": "The guest comes from its element at 0 K, and any atom that it replaces returns to its own, so no compound limits their chemical potentials. The Fermi level is in the middle of HSE06's gap, and each method has its own lowest charge there. The elements have r²SCAN's structures and magnetic orders in each method, but for weak moments and moves worth under 0.05 eV, and any change that r²SCAN found in a larger supercell is added in each. Unless it's noted otherwise, the r²SCAN and rev-vdW-DF2 values are VASP's, shifted by our DFT code's difference from it on single points in r²SCAN. The HSE06 value comes from the same code and supercells as its levels, with no dispersion forces. The rev-vdW-DF2 value comes from single points in VASP on r²SCAN's structures and spins, at each charge within 0.5 eV of the lowest in r²SCAN. HSE06's and rev-vdW-DF2's formation energies haven't been checked against measurements.", "r²SCAN": {"program": "VASP, shifted towards our DFT code", "charge": 1, "energy_eV": 1.39}, "HSE06": {"program": "our DFT code", "charge": 1, "energy_eV": 1.38, "by_charge_with_fermi_level_at_valence_band_top_eV": {"+1": 0.31, "0": 1.83, "−1": 3.71}}, "rev-vdW-DF2": {"program": "VASP, shifted towards our DFT code", "charge": 1, "energy_eV": 1.29}, "agreement": {"on_the_sign": "they agree", "spread_eV": 0.1, "spread_as_percent_of_the_mean_size": 7}}, "explaining_quantities": {"about": "These are for the first supercell, and the charges that came out stable, except those whose energy is only an estimate. Each functional relaxes from the last one's structure, and stops once it's predicted to gain under 8 meV more (16 in r²SCAN, after its first step), so distances may be a few hundredths of an Å off its own minimum, or still the last one's. One k-point can split bonds that should be equal, by as much as 6% for a soft centre in a narrow gap, and so a splitting of that size doesn't show a real distortion. A guest's move off its site may be false too. Orbitals are Kohn–Sham ones at the supercell's one k-point, which misses the band edges, and count from that functional's own valence-band top with no correction for the cell's charge, so they aren't transition levels. The nearest atoms needn't all be bonded.", "host_band_edges_on_r²SCAN's_structure_with_the_mean_potentials_aligned": {"r²SCAN": {"valence_band_top_eV": 0.0, "conduction_band_bottom_eV": 1.87}, "HSE06": {"valence_band_top_eV": -0.21, "conduction_band_bottom_eV": 1.94}}, "host_static_permittivity_in_r²SCAN_principal_values": [11.2, 11.2, 11.2], "r²SCAN": {"moments_and_shares": "within VASP's atomic spheres", "nearest_atoms_of_the_replaced_atom_Å": {"As": [2.61, 2.61, 2.61, 2.61]}, "by_charge": {"+1": {"no_atom_moved_in_this_functional": true, "nearest_atoms_Å": {"As": [2.68, 2.68, 2.68, 2.68]}, "guest_off_its_site_Å": 0.0, "largest_move_of_a_host_atom_Å": 0.07, "the_cell's_moment_μB": 0, "highest_filled_orbital": {"eV": -0.51, "percent_on_the_guest": 1}, "lowest_empty_orbital": {"eV": 1.47, "percent_on_the_guest": 26}}, "0": {"no_atom_moved_in_this_functional": true, "nearest_atoms_Å": {"As": [2.74, 2.74, 2.74, 2.74]}, "guest_off_its_site_Å": 0.01, "largest_move_of_a_host_atom_Å": 0.14, "the_cell's_moment_μB": 1, "moment_on_the_guest_μB": 0.1, "highest_filled_orbital": {"eV": 1.33, "percent_on_the_guest": 24}, "lowest_empty_orbital": {"eV": 1.66, "percent_on_the_guest": 24}}, "-1": {"nearest_atoms_Å": {"As": [2.82, 2.82, 2.83, 2.84]}, "guest_off_its_site_Å": 0.05, "largest_move_of_a_host_atom_Å": 0.25, "the_cell's_moment_μB": 0, "highest_filled_orbital": {"eV": 1.46, "percent_on_the_guest": 23}, "lowest_empty_orbital": {"eV": 2.23, "percent_on_the_guest": 6}}}}, "HSE06": {"moments_and_shares": "Hirshfeld's and Voronoi's, in our DFT code", "nearest_atoms_of_the_replaced_atom_Å": {"As": [2.6, 2.6, 2.6, 2.6]}, "by_charge": {"+1": {"no_atom_moved_in_this_functional": true, "nearest_atoms_Å": {"As": [2.67, 2.67, 2.67, 2.67]}, "guest_off_its_site_Å": 0.0, "largest_move_of_a_host_atom_Å": 0.07, "the_cell's_moment_μB": 0, "highest_filled_orbital": {"eV": -0.56, "percent_on_the_guest": 1}, "lowest_empty_orbital": {"eV": 1.9, "percent_on_the_guest": 14}}, "0": {"nearest_atoms_Å": {"As": [2.75, 2.75, 2.75, 2.75]}, "guest_off_its_site_Å": 0.01, "largest_move_of_a_host_atom_Å": 0.15, "the_cell's_moment_μB": 1, "moment_on_the_guest_μB": 0.11, "highest_filled_orbital": {"eV": 1.41, "percent_on_the_guest": 14}, "lowest_empty_orbital": {"eV": 1.99, "percent_on_the_guest": 13}}, "-1": {"nearest_atoms_Å": {"As": [2.81, 2.82, 2.82, 2.82]}, "guest_off_its_site_Å": 0.04, "largest_move_of_a_host_atom_Å": 0.24, "the_cell's_moment_μB": 0, "highest_filled_orbital": {"eV": 1.54, "percent_on_the_guest": 13}, "lowest_empty_orbital": {"eV": 2.52, "percent_on_the_guest": 3}}}}, "DD-RSH-CAM": {"moments_and_shares": "Hirshfeld's and Voronoi's, in our DFT code", "nearest_atoms_of_the_replaced_atom_Å": {"As": [2.61, 2.61, 2.61, 2.61]}, "by_charge": {"+1": {"no_atom_moved_in_this_functional": true, "nearest_atoms_Å": {"As": [2.68, 2.68, 2.68, 2.68]}, "guest_off_its_site_Å": 0.0, "largest_move_of_a_host_atom_Å": 0.07, "the_cell's_moment_μB": 0, "highest_filled_orbital": {"eV": -0.55, "percent_on_the_guest": 1}, "lowest_empty_orbital": {"eV": 2.06, "percent_on_the_guest": 14}}, "0": {"no_atom_moved_in_this_functional": true, "nearest_atoms_Å": {"As": [2.74, 2.74, 2.74, 2.74]}, "guest_off_its_site_Å": 0.01, "largest_move_of_a_host_atom_Å": 0.14, "the_cell's_moment_μB": 1, "moment_on_the_guest_μB": 0.11, "highest_filled_orbital": {"eV": 1.47, "percent_on_the_guest": 14}, "lowest_empty_orbital": {"eV": 2.18, "percent_on_the_guest": 12}}, "-1": {"nearest_atoms_Å": {"As": [2.81, 2.81, 2.81, 2.81]}, "guest_off_its_site_Å": 0.04, "largest_move_of_a_host_atom_Å": 0.23, "the_cell's_moment_μB": 0, "highest_filled_orbital": {"eV": 1.58, "percent_on_the_guest": 13}, "lowest_empty_orbital": {"eV": 2.61, "percent_on_the_guest": 3}}}}}, "structure": {"host": {"relaxed_in": "r²SCAN", "relaxed_by": "our DFT code", "cell": {"a": 5.781}, "sites": [["In", "1a", 0, 0, 0], ["Al", "3c", 0, 0.5, 0.5], ["As", "4e", 0.2605, 0.2605, 0.2605]], "starting_structure": "an ordered model of a disordered alloy, made by putting other elements into a structure from the Materials Project or the Crystallography Open Database and relaxing it with the learned potential PET-OMat"}, "defect_in_r²SCAN": {"supercell_vectors_Å": [[-5.781, -5.781, 5.781], [-5.781, 5.781, 5.781], [-5.781, 0.0, -11.561]], "the_16_nearest_atoms_from_the_guest_by_charge_Å": {"+1": [["As", -1.55, -1.54, 1.55], ["As", -1.55, 1.55, -1.54], ["As", 1.55, 1.55, 1.54], ["As", 1.55, -1.54, -1.55], ["Al", -0.03, -2.9, -2.9], ["Al", 0.03, -2.9, 2.91], ["Al", -2.91, -2.9, -0.03], ["Al", 2.91, -2.9, 0.03], ["Al", -2.91, -0.02, -2.91], ["Al", -2.91, 0.04, 2.91], ["Al", 2.91, 0.04, -2.91], ["Al", 0.02, 2.92, -2.91], ["Al", 2.91, -0.02, 2.91], ["Al", -0.01, 2.91, 2.91], ["Al", -2.92, 2.92, 0.02], ["Al", 2.92, 2.92, -0.02]], "0": [["As", -1.58, 1.6, -1.58], ["As", 1.58, 1.59, 1.58], ["As", 1.59, -1.58, -1.59], ["As", -1.58, -1.58, 1.59], ["Al", -0.01, -2.9, -2.91], ["Al", 2.91, 0.02, -2.9], ["Al", -2.91, 0.02, 2.9], ["Al", 0.01, -2.9, 2.91], ["Al", 2.92, -2.9, 0.01], ["Al", -2.92, -2.9, 0.0], ["Al", -2.91, 0.01, -2.91], ["Al", 2.91, 0.01, 2.91], ["Al", 0.0, 2.92, -2.91], ["Al", 0.0, 2.92, 2.91], ["Al", 2.91, 2.92, 0.0], ["Al", -2.91, 2.92, 0.01]], "-1": [["As", -1.62, 1.64, -1.63], ["As", 1.61, -1.62, -1.66], ["As", -1.67, -1.63, 1.61], ["As", 1.62, 1.69, 1.61], ["Al", -0.04, -2.89, 2.89], ["Al", 2.89, 0.07, 2.89], ["Al", 2.9, -2.89, -0.05], ["Al", -2.93, 0.02, 2.88], ["Al", 2.89, 0.02, -2.92], ["Al", -0.01, -2.89, -2.95], ["Al", -2.94, -2.89, -0.01], ["Al", 0.0, 2.96, 2.89], ["Al", -2.92, 0.06, -2.93], ["Al", 2.9, 2.96, -0.01], ["Al", -0.03, 2.94, -2.93], ["Al", -2.92, 2.94, -0.04]]}}}, "notes": {"on all the methods": ["Charges from +1 to −1 were calculated, in a supercell of 48 atoms whose images lie 10.0 Å apart. There, at one mean-value k-point, away from Γ, VASP relaxed 21 defect structures with PBEsol, and then, with r²SCAN, the best at each charge that the defect held. A relaxation stops, often at its first step in the second functional, once it is predicted to gain under 4 meV more in the first or 8 meV in the second (16 after its first step), and that gain is counted. One that runs out of steps may have up to 50 meV left. The size correction (after Kumagai and Oba) uses a static permittivity of 11.2. Of the structures in PBEsol, 12 began from random distortions, at charges of +1, 0 and −1. Where PBEsol left other forms near the best there, the lowest few were relaxed in r²SCAN too. That stage found no clearly lower state that is counted.", "Spin–orbit coupling is left out, and could move a level in the 6p shell of Pb by half an eV or more, though hardly one in its 6s shell.", "Only the nearest neighbours are listed, so longer bonds may be left out.", "Every value leaves out spin–orbit coupling, which in r²SCAN narrows the host's gap by 0.10 eV (5%).", "The host was relaxed with its symmetry kept. On a coarser k-mesh that both codes took, VASP's gap with the supercell's PAW files differs from our DFT code's in HSE06 by +0.001 eV (+0.0%), and in DD-RSH-CAM by +0.015 eV (+0.7%).", "DD-RSH-CAM's share of exact exchange comes from the electronic permittivity in r²SCAN, and wasn't made self-consistent. Fitted to the screening in the random-phase approximation on r²SCAN's bands, its inverse range is 1.19 Å⁻¹.", "The search can still miss a lower structure. In 91 settled defects of a random sample, twelve further random starting structures at each charge that they held lowered the least energy at some Fermi level by over 0.1 eV in 11, in r²SCAN's first supercell. The median of those falls was 0.4 eV (17% of the gap), and the largest 1.9 eV. Counting unstable charges too, 27 of 424 states fell by over 0.1 eV. This record's values include no such further random structures.", "To scale any error here, 0.1 eV is 4.6% of this crystal's gap in HSE06. The tests and other runs of ours that the methods' notes cite mostly used earlier builds of the programs."], "on r²SCAN": ["Aligned by the mean electrostatic potential, HSE06's valence-band top lies 0.21 eV below r²SCAN's, and its conduction-band bottom 0.07 eV above r²SCAN's, whose gap is 1.87 eV with the supercell's settings. Unless it is said below, a deep level stays put while those edges move, so its depth changes by that edge's shift.", "With r²SCAN, VASP also relaxed the states that are stable or nearly so in a larger supercell, of 96 atoms whose images lie 14.2 Å apart, and corrected them likewise. That changed their energies by −0.02 eV at +1, −0.04 eV at 0 and −0.05 eV at −1. The results include those changes, while the structures and the relaxation that follows a capture are the first cell's. Any other charge takes the change of the nearest one that was repeated. Counting from the valence-band top, the first cell alone gave (+1/0) at 1.47 eV; (0/−1) at 1.88 eV.", "At a charge of +1, it has 4 As at 2.68 Å, where In had 4 As at 2.61 Å. At a charge of 0, with one unpaired electron and 79% of the atoms' spin on one Pb and four As, it has 4 As at 2.74 Å, where In had 4 As at 2.61 Å. At a charge of −1, it has 4 As at 2.83 Å, where In had 4 As at 2.61 Å.", "These energies put the crystal 11 meV per atom above its competing phases of other formulas, which is within the functional's error, so it is taken as level with them, which narrows the chemical potentials' range or fixes them.", "The atoms then move, by 1.5 amu^½ Å in mass-weighted distance, and give 0.15 eV to phonons, so the emission peaks at 1.30 eV. Of that relaxation, 0.04 eV is the correction for the cell's size, mostly for the ions' polarisation beyond it. The motion and its forces are only those within the cell. By the forces that set off that motion, the phonons' mean energy is 31 meV, and so the Huang–Rhys factor is 5.0. That makes the band 0.16 eV wide at half its height in the cold, and 0.22 eV at 300 K. The two states' parabolas cross 2.8 eV up, which is the classical barrier to capture without light. Any error in HSE06's gap passes into these energies. Stiff modes rule the phonons' mean energy, so the Huang–Rhys factor is a lower bound. In our tests of an earlier version of this method in GaN, emission peaks were 0.15 to 0.9 eV too low, or 4 to 26% of its gap.", "These further numbers aren't settled. At a charge of 0 the search for a trapped electron found one that is bound by 0.82 eV, but only 24% of it lies on its leading atom. The distortion that traps the electron costs 0.16 eV, so that its light would peak at 1.17 eV.", "With the Fermi level less than 0.28 eV above the valence-band top its energy is below zero, so it would form until it had pushed the Fermi level back.", "The chemical potentials rest on energies at 0 K in r²SCAN, by our DFT code, of the elements, the host and any competing phases, each relaxed within its symmetry and searched for lower magnetic states in small cells. Those phases were picked from lists of known and predicted crystals by earlier calculations and learned potentials' estimates, so one may have been missed. Unmeasured cells that seem to be only the host with a little of the guest weren't counted.", "The potentials depend on a compound of which our lists have no measured structure. If it isn't really so stable, the defect would usually cost less."], "on HSE06": ["Our DFT code then relaxed the perfect cell and three of the defect's structures in HSE06, on the same lattice. The perfect cell's atoms moved by up to 0.01 Å, which gained 0.00 eV, and the defect's structures were given the same moves beforehand. The valence-band top and the gap of 2.15 eV are HSE06's by our DFT code for the crystal's own cell, whose atoms were relaxed likewise, but on a k-mesh and with its symmetry kept. That hardly changed the gap.", "At each structure's end our DFT code searched for a lower electronic state, with the net spin free. The atoms were held in that search, so it can miss a state that is lower only once they have moved. For the states that count it found none more than 0.03 eV lower.", "With r²SCAN, VASP also relaxed the states that are stable or nearly so in a larger supercell, of 96 atoms whose images lie 14.2 Å apart, and corrected them likewise. That changed their energies by −0.02 eV at +1, −0.04 eV at 0 and −0.05 eV at −1. HSE06 wasn't run in that cell, and its energies at those charges are given the same changes. Any other charge takes the change of the nearest one that was repeated.", "As the Fermi level rises through the gap, the defect's charge goes from +1 to 0, then −1. (+1/0) lies 1.52 eV above the valence-band top and 0.63 eV below the conduction-band bottom. (0/−1) lies 1.88 eV above the valence-band top and 0.27 eV below the conduction-band bottom.", "At a charge of +1, it has 4 As at 2.67 Å, where In had 4 As at 2.60 Å. At a charge of −1, it has 4 As at 2.82 Å, where In had 4 As at 2.60 Å.", "The defect's own relaxation in HSE06 gained 0.00 eV at +1, 0.00 eV at 0 and 0.01 eV at −1.", "At a charge of 0 the defect can capture a hole from the valence-band top, which frees 1.52 eV. The atoms then move, by 1.8 amu^½ Å in mass-weighted distance, and give 0.21 eV to phonons, so the emission peaks at 1.31 eV. Of that relaxation, 0.04 eV is the correction for the cell's size, mostly for the ions' polarisation beyond it. The motion and its forces are only those within the cell. By the forces that set off that motion, the phonons' mean energy is 29 meV, and so the Huang–Rhys factor is 7.2. That makes the band 0.18 eV wide at half its height in the cold, and 0.26 eV at 300 K. The two states' parabolas cross 2.1 eV up, which is the classical barrier to capture without light. Any error in HSE06's gap passes into these energies. Stiff modes rule the phonons' mean energy, so the Huang–Rhys factor is a lower bound. This hybrid's light, as it's calculated here, wasn't checked against measurement."], "on DD-RSH-CAM": ["Our DFT code then relaxed the perfect cell and three of the defect's structures in DD-RSH-CAM, on the same lattice. The perfect cell's atoms hardly moved. The valence-band top and the gap of 2.26 eV are DD-RSH-CAM's by our DFT code for the crystal's own cell, whose atoms were relaxed likewise, but on a k-mesh and with its symmetry kept. That hardly changed the gap. DD-RSH-CAM's share of exact exchange falls from 100% at short range to 11% at long range, which is the inverse of the crystal's electronic permittivity, and is half way between at 0.4 Å.", "At each structure's end our DFT code searched for a lower electronic state, with the net spin free. The atoms were held in that search, so it can miss a state that is lower only once they have moved. For the states that count it found none more than 0.03 eV lower.", "With r²SCAN, VASP also relaxed the states that are stable or nearly so in a larger supercell, of 96 atoms whose images lie 14.2 Å apart, and corrected them likewise. That changed their energies by −0.02 eV at +1, −0.04 eV at 0 and −0.05 eV at −1. DD-RSH-CAM wasn't run in that cell, and its energies at those charges are given the same changes. Any other charge takes the change of the nearest one that was repeated.", "As the Fermi level rises through the gap, the defect's charge goes from +1 to 0, then −1. (+1/0) lies 1.63 eV above the valence-band top and 0.62 eV below the conduction-band bottom. (0/−1) lies 1.98 eV above the valence-band top and 0.27 eV below the conduction-band bottom.", "That puts (+1/0) 0.70 eV and (0/−1) 0.28 eV below HSE06's conduction-band bottom.", "At a charge of +1, it has 4 As at 2.68 Å, where In had 4 As at 2.61 Å. At a charge of 0, with one unpaired electron and 64% of the atoms' spin on four As and one Pb, it has 4 As at 2.74 Å, where In had 4 As at 2.61 Å. At a charge of −1, it has 4 As at 2.81 Å, where In had 4 As at 2.61 Å.", "The defect's own relaxation in DD-RSH-CAM gained 0.00 eV at +1, 0.00 eV at 0 and 0.01 eV at −1.", "At a charge of 0 the defect can capture a hole from the valence-band top, which frees 1.63 eV. Of that relaxation, 0.04 eV is the correction for the cell's size, mostly for the ions' polarisation beyond it. The motion and its forces are only those within the cell. By the forces that set off that motion, the phonons' mean energy is 30 meV, and so the Huang–Rhys factor is 6.1. That makes the band 0.17 eV wide at half its height in the cold, and 0.24 eV at 300 K. The two states' parabolas cross 2.9 eV up, which is the classical barrier to capture without light. Any error in DD-RSH-CAM's gap passes into these energies. Stiff modes rule the phonons' mean energy, so the Huang–Rhys factor is a lower bound. This hybrid's light, as it's calculated here, wasn't checked against measurement."]}, "run_times": ["HSE06 single point, with a search for lower states, in our DFT code, 2 runs (48 atoms): 88 to 124 s each on 8 vCPUs (AMD EPYC, Intel Xeon).", "HSE06 relaxation, with a search for lower states, in our DFT code, 4 runs (48 atoms): 80 to 229 s each on 8 vCPUs (AMD EPYC).", "HSE06 band edges of the host in our DFT code, 2 runs (8 atoms): 7 to 12 s each on 16 vCPUs (AMD EPYC).", "HSE06 relaxation of the host's own cell in our DFT code (8 atoms): 13 s on 8 vCPUs (AMD EPYC).", "DD-RSH-CAM single point, with a search for lower states, in our DFT code, 2 runs (48 atoms): 74 to 121 s each on 8 vCPUs (AMD EPYC, Intel Xeon).", "DD-RSH-CAM relaxation, with a search for lower states, in our DFT code, 4 runs (48 atoms): 56 to 345 s each on 8 vCPUs (AMD EPYC).", "DD-RSH-CAM band edges of the host in our DFT code, 2 runs (8 atoms): 8 to 15 s each on 16 vCPUs (AMD EPYC).", "DD-RSH-CAM relaxation of the host's own cell in our DFT code (8 atoms): 19 s on 8 vCPUs (AMD EPYC).", "HSE06 single point of a reference in our DFT code, 2 runs (1 atoms): 15 s each on 8 vCPUs (AMD EPYC).", "r²SCAN single point, with a search for lower states, in our DFT code, 4 runs (48 atoms): 34 to 148 s each on 8 vCPUs (AMD EPYC, Intel Xeon).", "r²SCAN single point of a reference in our DFT code, 2 runs (1 atoms): 3 to 4 s each on 8 vCPUs (AMD EPYC, Intel Xeon).", "G₀W₀ of the host in our DFT code (8 atoms): 47 s on 16 vCPUs (Intel Xeon).", "G₀W₀ of a doped supercell in our DFT code, 2 runs (48 atoms): 39 to 43 s each on 16 vCPUs (AMD EPYC)."]}